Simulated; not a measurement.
{"formula": "Ca3Al3N5", "space_group": "P-1", "property": "large polarons", "method": {"name": "r²SCAN, by Fröhlich's model and Feynman's solution of it, from the band masses, the Born charges and the vibrations at Γ", "program": "dft", "known_error": "In our tests on six simple semiconductors and halides, the electrons' coupling lay within 20% of the value that follows from measurements in five (listed by Devreese, arXiv:cond-mat/0004497) and was half of it in CuCl (whose measured phonon we took from memory), and holes, edges of d or f bands and compounds of Pb, Bi or Po weren't tested."}, "notes": ["Masses are in electron masses, at the polar phonons' energy from each band edge, and α is the Fröhlich coupling. The model leaves out short-range forces, which can trap a carrier whatever its α.", "Here k is in the reciprocal vectors of the cell that is given.", "The remaining notes are on the crystal's structure and ground state.", "The gap in r²SCAN is typically 20 to 30% too narrow, by our tests."], "values": {"electron_frohlich_coupling": 1.46, "electron_polaron_binding_meV": 87, "electron_polaron_mass_m_e": 0.52, "hole_frohlich_coupling": 3.47, "hole_polaron_binding_meV": 215, "hole_polaron_mass_m_e": null, "mean_longitudinal_polar_phonon_meV": 58}, "structure": {"cell": {"a": 5.626, "b": 6.91, "c": 8.286, "alpha": 108.28, "beta": 104.55, "gamma": 95.87}, "sites": [["Ca", "2i", 0.163, 0.1416, 0.2009], ["Ca", "2i", 0.1664, 0.3619, 0.8833], ["Ca", "2i", 0.3107, 0.9234, 0.6066], ["Al", "2i", 0.2057, 0.4532, 0.571], ["Al", "2i", 0.3746, 0.6231, 0.2898], ["Al", "2i", 0.4062, 0.8143, 0.9693], ["N", "2i", 0.113, 0.563, 0.3859], ["N", "2i", 0.2472, 0.7237, 0.1097], ["N", "2i", 0.2628, 0.022, 0.8978], ["N", "2i", 0.3365, 0.2094, 0.517], ["N", "2i", 0.4646, 0.6037, 0.7852]], "relaxed_in": "r²SCAN", "starting_structure": "a calculated one from the Materials Project"}, "ground_state": {"method": "r²SCAN", "program": "dft", "energy_above_hull_meV_per_atom": 0, "magnetic_order": "none"}, "notes_on_the_results": {"notes": ["ε∞ is 4.80 and ε₀ is 16.2, and 1/ε∞ − 1/ε₀, as a mean over directions, is 0.146. The longitudinal polar modes that screen most lie between 20 and 106 meV. One mean stands for them only roughly.", "Electrons, at Γ: the conductivity mass is 0.40, and α uses ⟨√m⟩² = 0.39. Summed over the polar modes, α is 1.46, and with a mean phonon of 58 meV the length √(ħ/2mω) is 13.0 Å. The polaron is bound by 86.9 meV, and its mass is 0.52.", "Holes, at a point near k = (0.46, 0.38, −0.58): the conductivity mass is 2.3, and α uses ⟨√m⟩² = 2.3. Summed over the polar modes, α is 3.47, and with a mean phonon of 59 meV the length √(ħ/2mω) is 5.3 Å. The polaron is bound by 215 meV, and its mass is 6.1. With the band's anisotropy, the coupling adds to the polaron's mass, to first order, as α = 4.41 would in a round band. By direction and band, the masses run from about 0.96 to 7.9 or more, so one mass stands for them only roughly. So heavy a carrier, with so short a length, may really be a small polaron, which this model doesn't describe. The band is no ellipsoid, and by a rough estimate its warping could change the polaron's mass by over a fifth. So the polaron's mass counts as no value.", "Each band within 0.12 eV of an edge is calculated out to 0.4 Å⁻¹ from it, and interpolated smoothly between the calculated directions. The conductivity mass is from the carriers' mean squared speed in those bands, by Boltzmann's weights. Their kT is set to two fifths of the phonons' energy, so that a parabolic band's current would be carried at that energy.", "For the coupling and the range of masses, a band is taken as a parabola in each direction, which understates α and the polaron's mass where it flattens further out. Where it doesn't reach the phonons' energy, the parabola is fitted where it comes nearest to that, and is rough. In the coupling, a split-off band counts by its Boltzmann factor at 300 K, or is left out if it's over 0.04 eV away and flat in some direction. A polaron's mass is the conductivity mass times the factor that Feynman's whole solution gives for the ellipsoid that best fits its band."]}, "run_times": {"this_property": ["r²SCAN DFPT Γ-point phonons, permittivity and Born charges with their ground state (22 atoms, 36 k-points, further k-points of its own for the field's response): 53 s on 16 vCPUs (AMD EPYC).", "r²SCAN single point with band energies, 3 runs (22 atoms, 36 k-points): from 6 s (bands at 15 k-points) to 17 s (bands at 393 k-points) on 16 vCPUs (AMD EPYC), summing to 36 s.", "r²SCAN single point with band energies (22 atoms, 36 k-points, bands at 1 k-point): 12 s on 4 vCPUs (AMD EPYC).", "Together these used 25 vCPU-minutes."]}}